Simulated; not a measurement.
{"formula": "C15H12Br2N2", "space_group": "P-1", "property": "spin–orbit splittings at the band edges", "method": {"name": "r²SCAN with spin–orbit coupling", "program": "dft", "known_error": "In our tests on 11 semiconductors with no atom heavier than tellurium, r²SCAN's split-off energies were typically 5% under the measured ones (in Carrier and Wei, arXiv:cond-mat/0403409), while its gaps are usually too narrow, and its spin splittings have had only one test against measurement (Sakano et al., arXiv:1205.3005)."}, "notes": ["The bands, and so the gap, were made self-consistent with spin–orbit coupling, with no atom moved.", "The crystal has an inversion, which with time reversal keeps every level twofold, so no band's spins are split.", "Coordinates of k are in the reciprocal axes of the conventional cell.", "The remaining notes are on the crystal's structure and ground state.", "In a crystal of molecules, the gap in r²SCAN+rVV10 was typically 35 to 45% narrower than by G₀W₀ in our tests."], "structure": {"cell": {"a": 6.27, "b": 10.218, "c": 10.762, "alpha": 83.15, "beta": 77, "gamma": 81.69}, "sites": [["C", "2i", 0.0161, 0.2392, 0.365], ["C", "2i", 0.0714, 0.466, 0.3233], ["C", "2i", 0.1668, 0.2332, 0.4576], ["C", "2i", 0.185, 0.1226, 0.5454], ["C", "2i", 0.2329, 0.2257, 0.0811], ["C", "2i", 0.2435, 0.3162, 0.1664], ["C", "2i", 0.2995, 0.334, 0.4514], ["C", "2i", 0.3386, 0.1101, 0.6216], ["C", "2i", 0.3763, 0.6674, 0.9376], ["C", "2i", 0.3908, 0.7588, 0.0197], ["C", "2i", 0.415, 0.1871, 0.9878], ["C", "2i", 0.4405, 0.3699, 0.1576], ["C", "2i", 0.4529, 0.3195, 0.5297], ["C", "2i", 0.4596, 0.4599, 0.2555], ["C", "2i", 0.4752, 0.2075, 0.6144], ["H", "2i", 0.045, 0.146, 0.3203], ["H", "2i", 0.0681, 0.5213, 0.5958], ["H", "2i", 0.0667, 0.5535, 0.2548], ["H", "2i", 0.0831, 0.0441, 0.5515], ["H", "2i", 0.0804, 0.1837, 0.0896], ["H", "2i", 0.1571, 0.749, 0.5852], ["H", "2i", 0.222, 0.6286, 0.943], ["H", "2i", 0.3829, 0.5685, 0.7151], ["H", "2i", 0.4065, 0.1151, 0.9235], ["H", "2i", 0.4041, 0.803, 0.326], ["H", "2i", 0.4439, 0.6028, 0.4742], ["H", "2i", 0.4573, 0.5633, 0.2143], ["N", "2i", 0.0535, 0.3484, 0.2635], ["N", "2i", 0.2773, 0.4526, 0.3684], ["Br", "2i", 0.1349, 0.8194, 0.1417], ["Br", "2i", 0.3663, 0.9548, 0.736]], "relaxed_in": "r²SCAN+rVV10", "starting_structure": "a measured one from the Crystallography Open Database"}, "values": {"r²SCAN_gap_without_the_coupling_eV": 3.12, "r²SCAN_gap_with_the_coupling_eV": 3.12, "valence_top_at": "zone-boundary point k = (0.5, 0.5, 0)", "conduction_bottom_at": "near k = (0.17, −0.08, 0.06)", "valence_spin_splitting_meV": 0, "valence_spin_splitting_coefficient_α_eV_Å": 0, "conduction_spin_splitting_meV": 0, "conduction_spin_splitting_coefficient_α_eV_Å": 0}, "ground_state": {"method": "r²SCAN+rVV10", "program": "dft", "energy_above_hull_meV_per_atom": 298, "magnetic_order": "none"}, "notes_on_the_results": {"notes": ["Without the coupling, neither edge is a threefold level that lies clear of the other bands, so no split-off energy is given."]}, "run_times": {"this_property": ["r²SCAN single point, 2 runs (62 atoms): 9 s (18 k-points) and 17 s (72 k-points) on 16 vCPUs (AMD EPYC).", "r²SCAN single point with band energies, 3 runs (62 atoms, 18 k-points): from 18 s (bands at 45 k-points) to 26 s (bands at 80 k-points) on 16 vCPUs (AMD EPYC), summing to 63 s.", "r²SCAN+SOC single point with band energies (62 atoms, 18 k-points, with a search for the band edges over many further k-points): 33 s on 16 vCPUs (AMD EPYC).", "Together these used 33 vCPU-minutes."]}}